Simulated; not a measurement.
{"material": "amorphous Hf₈₂Al₁₈ oxynitride with 14% N", "nominal_atomic_percent": {"Al": 6.46, "Hf": 29.44, "N": 8.97, "O": 55.12}, "how_its_cells_were_made": "The learned potential PET-MAD-S 1.6 cooled 6 melts of about 101 atoms (starting temperature 4000 to 4500 K) at 87 to 98 K/ps, with its pressure corrected to DFT's, to 45% of their starting temperature, and then to 300 K in a few ps. VASP, in r²SCAN+rVV10 without spin, then relaxed each glass's atoms and volume at 0 K. Springs kept the hot anions from pairing. So fast a quench leaves more disorder than a real glass has, and the composition may really crystallise or unmix.", "cells": 6, "density": {"method": "The volume that VASP's r²SCAN+rVV10 gave after the learned potential's quench.", "known_error": "It was 4% from the measured density (root mean square) in 45 oxide glasses and dense films.", "g_per_cm3": 8.72}, "thermal_conductivity": {"method": "Calculated by the harmonic theory of Allen and Feldman, in r²SCAN+rVV10 without spin, by our plane-wave PAW DFT code. That relaxed each cell's atoms again at its volume, to 0.003 eV/Å, and found its force constants by perturbation theory, at 500 eV and Γ. They were interpolated to 4×4×4 wavevectors, with the long-ranged forces of the Born charges. A mode's diffusivity sums its couplings to the others by the heat flux, and we gave that sum's delta function a Gaussian's standard deviation of 1.1 to 1.2 meV, which is four spacings of the lower half of the modes. The modes have Bose–Einstein statistics, and the structure is frozen at every temperature. Anharmonicity, the long free paths of sound waves, any electrons' heat and a film's interfaces are left out.", "known_error": "It usually reads low, and it failed its check on films. For about 55 bulk oxide glasses at room temperature, it gave a median 0.8 of the measured value, and 0.65 to 1.1 for eight in ten. About a quarter of those were measured as diffusivities, which we multiplied by our own heat capacities. For 19 oxide and nitride films the median was 0.8 too, but that range was 0.5 to 1.6, and it predicted the changes between one laboratory's films no better than assuming none. In–Zn and In–Ga–Zn oxides read 0.45 to 0.75, and no oxide of Hf or Zr could be checked. Other temperatures are nearly unchecked, and the cold values can be much lower still, as Si₃N₄'s was at 100 K.", "numerical_tests": "In tests on three to fourteen oxide cells each, other k-points, a higher cutoff or HSE06 moved the value at 300 K by under 2%. Twice the atoms moved Al₂O₃'s by 2%, and SiO₂'s by −1 ± 8%. VASP's force constants, with our own sum, agreed within 3% in two cells.", "at_300_k_w_per_m_k": 0.807, "its_standard_error_over_the_cells": 0.008, "by_cell_at_300_k_w_per_m_k": {"1": 0.815, "2": 0.817, "3": 0.804, "4": 0.789, "5": 0.837, "6": 0.783}, "thermal_diffusivity_at_300_k_mm2_per_s": 0.323, "by_temperature_w_per_m_k": {"100 K": 0.381, "150 K": 0.532, "200 K": 0.651, "250 K": 0.741, "300 K": 0.807, "400 K": 0.892, "500 K": 0.94, "600 K": 0.969}}, "minimum_thermal_conductivity": {"method": "Cahill and Pohl's formula, for comparison, with the speeds of sound from Voigt's averages of VASP's r²SCAN+rVV10 elastic constants. For those a learned potential proposed how the ions follow a strain.", "known_error": "For about 75 oxides and nitrides, the value at 300 K was a median 1.0 times the measured one, and 0.7 to 1.6 for eight in ten. Such cells' Young's moduli average about a fifth under the measured ones, so the speeds are probably a tenth low.", "longitudinal_and_transverse_speeds_km_per_s": [5.18, 2.71], "at_300_k_w_per_m_k": 0.98, "at_high_temperature_w_per_m_k": 1.1}, "thermodynamics": {"method": "Our harmonic sums over the same r²SCAN+rVV10 modes of our DFT code, at constant volume.", "known_error": "They weren't checked against measurements. They leave out anharmonicity, expansion, the glass transition and the configurational entropy.", "heat_capacity_j_per_g_k": {"100 K": 0.117, "150 K": 0.176, "200 K": 0.223, "250 K": 0.26, "300 K": 0.287, "400 K": 0.323, "500 K": 0.343, "600 K": 0.356}, "vibrational_entropy_at_300_k_j_per_k_and_mole_of_atoms": 19.3, "zero_point_energy_mev_per_atom": 71.2}, "vibrations": {"method": "Our sums over the same harmonic r²SCAN+rVV10 modes and Allen–Feldman diffusivities of our DFT code, with the cells pooled. A participation ratio is 1 where all atoms share a mode's energy equally.", "known_error": "They weren't checked against measurements. In four cells of various glasses, VASP's wavenumbers agreed within about 5 cm⁻¹ (root mean square). So small a cell describes the lowest band poorly, and overstates a localised mode's participation ratio.", "columns": ["per cent of the modes", "their mean diffusivity in mm²/s", "per cent of the conductivity at 300 K", "their mean participation ratio at Γ", "per cent of the infrared intensity at Γ, by the Born charges of every cell"], "by_wavenumber_per_cm": {"0 to 50": [1.5, 0.828, 5.3, 0.15, 0.1], "50 to 100": [7.8, 0.452, 14.6, 0.22, 0.7], "100 to 150": [10.0, 0.373, 15.2, 0.24, 1.3], "150 to 200": [8.3, 0.306, 10.1, 0.29, 2.6], "200 to 250": [7.3, 0.234, 6.5, 0.34, 6.1], "250 to 300": [6.6, 0.268, 6.5, 0.34, 10.1], "300 to 350": [6.5, 0.302, 6.7, 0.35, 10.6], "350 to 400": [6.7, 0.301, 6.5, 0.33, 11.5], "400 to 450": [6.6, 0.302, 6.0, 0.33, 11.2], "450 to 500": [7.0, 0.312, 6.1, 0.33, 11.4], "500 to 550": [6.4, 0.281, 4.6, 0.31, 9.7], "550 to 600": [5.7, 0.274, 3.6, 0.28, 8.1], "600 to 650": [4.6, 0.276, 2.6, 0.28, 4.7], "650 to 700": [3.9, 0.288, 2.1, 0.27, 2.9], "700 to 750": [4.0, 0.271, 1.8, 0.25, 3.2], "750 to 800": [3.4, 0.211, 1.1, 0.19, 2.1], "800 to 850": [2.5, 0.188, 0.6, 0.13, 2.4], "850 to 900": [0.8, 0.125, 0.1, 0.07, 0.8], "900 to 950": [0.3, 0.043, 0.0, 0.03, 0.4]}}, "dielectric_response": {"method": "Perturbation theory in r²SCAN+rVV10 by our DFT code, on a shifted 2×2×2 mesh, with the ions' part from the harmonic modes at Γ. One soft mode can dominate that part in a cell, so these are medians over every cell.", "known_error": "These weren't themselves checked against measurements. In 356 oxide cells both constants were a median 2% above those of a method in VASP, whose static constant erred by about 25% against measured oxides. That one was 1.6 to 1.8 times too high for five of nine films with much La or Zr, and only 0.4 to 0.6 of the four highest measured constants, those of Nb₂O₅, SrTa₂O₆, LaLuO₃ and a bismuth borate.", "electronic_dielectric_constant": 4.55, "static_dielectric_constant": 20.1, "mean_born_charges_e": {"Al": 3.0, "Hf": 4.88, "N": -3.02, "O": -2.47}}, "run_times": ["r²SCAN+rVV10 relaxation, perturbation theory with a field and Allen–Feldman sums in our DFT code, 6 runs (98 to 103 atoms): 762 to 867 s each on 16 vCPUs (AMD EPYC)."]}